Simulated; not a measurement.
{"formula": "YFeW2O8", "space_group": "P-1", "property": "magnetic ground state among collinear orders", "method": {"name": "r²SCAN+U (U = 2.5 eV on Fe and 3 eV on W)", "program": "dft", "known_error": "On oxides and halides with a U in our tests, it told rightly whether a magnet has a net moment or is an antiferromagnet in 158 of 184, missed measured ordered moments by 0.3 μB on average, and gave an order to 10 of 11 that really have none. Its competing phases and elements may have used one too. Put on one zero, their energies agreed within 0.13 meV per atom in nine of ten, but about one magnetic run in fifty ended in another state."}, "notes": ["The moments are spins alone, and a site's is that within a sphere whose radius is about 0.4 of its atom's shortest bond. That holds only a third to three quarters of a 4d or 5d ion's spin.", "A label such as W1 counts that element's sites, in the structure's order.", "The values with spin–orbit coupling rest on a further run, with no atom moved and the spins started along c. All the others leave it out.", "The gap in r²SCAN+U may be too narrow, but a U on Mo or W can also open a gap in a crystal that is really a metal.", "The magnetic orders were compared without spin–orbit coupling, which is strong on W, and can change which is lowest."], "caution": "Some of these results are doubtful; see the notes after them.", "structure": {"cell": {"a": 5.047, "b": 5.713, "c": 10.049, "alpha": 90.96, "beta": 84.73, "gamma": 88.66}, "sites": [["Y", "2i", 0.229, 0.2067, 0.2613], ["Fe", "2i", 0.2507, 0.2018, 0.7348], ["W", "2i", 0.2456, 0.6812, 0.4898], ["W", "2i", 0.2497, 0.6807, 0.0063], ["O", "2i", 0.0237, 0.4429, 0.6217], ["O", "2i", 0.0447, 0.3905, 0.0951], ["O", "2i", 0.0811, 0.8706, 0.1331], ["O", "2i", 0.1275, 0.9134, 0.6157], ["O", "2i", 0.3998, 0.8778, 0.8884], ["O", "2i", 0.3913, 0.8725, 0.3526], ["O", "2i", 0.4548, 0.3865, 0.4036], ["O", "2i", 0.4667, 0.4089, 0.891]], "relaxed_in": "r²SCAN+U (U = 2.5 eV on Fe and 3 eV on W)", "starting_structure": "a calculated one from the Materials Project"}, "values": {"magnetic_order": "antiferromagnetic", "kind_of_order_is_decided_in_this_method": true, "net_moment_μB_per_formula_unit": 0.0, "site_moments_μB": {"Fe": [3.34, -3.34], "W1": [0.38, -0.38]}, "with_spin_orbit": {"sizes_of_spin_moments_μB": {"Fe": 3.34, "W": {"from": 0.01, "to": 0.38}}}, "without_it_on_the_same_k_points": {"sizes_of_spin_moments_μB": {"Fe": 3.34, "W": {"from": 0.01, "to": 0.39}}}, "list_of_orders": [{"order": "the ground state's order (spins opposed in all of the W1–W1 pairs at 3.25 Å, none at 3.29 Å, all of the Fe–W1 pairs at 3.36 Å, all at 3.86 Å and none of the Fe–Fe pairs at 6.16 Å)", "energy_meV_per_magnetic_atom": -43}, {"order": "spins opposed in all of the W1–W1 pairs at 3.25 Å, all at 3.29 Å, all of the Fe–W1 pairs at 3.36 Å, all at 3.86 Å and all of the Fe–Fe pairs at 6.16 Å", "energy_meV_per_magnetic_atom": -43}, {"order": "spins opposed in all of the W1–W1 pairs at 3.25 Å, none at 3.29 Å, all of the Fe–W1 pairs at 3.36 Å, all at 3.86 Å and all of the Fe–Fe pairs at 6.16 Å", "energy_meV_per_magnetic_atom": -43}, {"order": "parallel spins", "energy_meV_per_magnetic_atom": 0}]}, "ground_state": {"method": "r²SCAN+U", "program": "dft", "energy_above_hull_meV_per_atom": 32}, "notes_on_the_results": {"notes": ["By their coarse meshes of k-points, the list's energies can be several meV off.", "Spins are opposed in all of the W1–W1 pairs at 3.26 Å and in none at 3.28 Å. The spins form alternating (101) layers, 1.2 to 2.2 Å apart. The pairs that O bridges at over 140° are Fe–O–W at 3.83 Å (144°), all opposed.", "This is the lowest state found from 29 collinear starts. The list's distances and energies, per magnetic atom, are from rougher runs with fewer k-points, on the structure relaxed from parallel spins. With the two compared states relaxed and with the full k-points, this state lies 46 meV per magnetic atom below parallel spins. The list leaves out further states, from −43 up. The atoms that count as magnetic here are all of the Fe and half of the W.", "The electrons with a U may settle in several states, and this is the lowest that a search found in this cell.", "A U works against bonds between atoms of Mo or W, and favours moments in their place: in our tests with r²SCAN, it removed the pairs of MoO₂'s measured structure, and took the real La₂Mo₂O₇ from 9 to 67 meV per atom above the hull. Here such atoms have moments and lie near enough to bond, so those moments, the structure and any gap may be false, and the crystal may seem more stable than it is."]}}